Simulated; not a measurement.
{"formula": "Rb2TbScTe4", "space_group": "P2/m", "property": "point defect", "of": {"defect": "interstitial H"}, "method": {"name": "r²SCAN+rVV10 supercell at one k-point, searched from several starting structures in PBEsol, corrected for its size, and set against HSE06's band edges", "program": "VASP 6.6.1, with our DFT code for the band edges and the permittivity, and pydefect 0.10.1 for the correction", "known_error": "Hydrogen's levels were 0.07 eV from measured ones on average in eight semiconductors; formation energies were 0.5 eV off for Schottky and Frenkel pairs, nearly all in halides, and a like calculation of neutral oxygen vacancies was 0.8 eV off."}, "notes": ["Charges from +1 to −1 were calculated, in a supercell of 48 atoms whose images lie 9.8 Å apart. There, at one mean-value k-point, away from Γ, VASP relaxed twelve defect structures with PBEsol, and then, with r²SCAN+rVV10, the best at each charge that the defect held. A relaxation stops, often at its first step in the second functional, once it is predicted to gain under 4 meV more in the first or 8 meV in the second, and that gain is counted. One that runs out of steps may have up to 50 meV left. The size correction (after Kumagai and Oba) uses a static permittivity of 7.8 to 15.7 by axis.", "H₂ is taken as no richer than at 1000 K and 1 bar, and all else is at 0 K.", "Only its likeliest places were calculated, so a lower one may have been missed. Only the nearest neighbours are listed, so longer bonds may be left out.", "The remaining notes are on the crystal's structure and ground state.", "Tb is calculated as trivalent, with its 4f electrons held in the core, so their moment and levels are left out. Its PAW file is pslibrary's, regenerated with an added f projector that was set by agreement with VASP.", "The gap in r²SCAN+rVV10 is typically 20 to 30% too narrow, by our tests."], "caution": "Some of these results are doubtful; see the notes after them.", "structure": {"cell": {"a": 7.626, "b": 4.399, "c": 8.792, "beta": 106.77}, "sites": [["Rb", "1a", 0, 0, 0], ["Rb", "1e", 0.5, 0.5, 0], ["Tb", "1f", 0, 0.5, 0.5], ["Sc", "1g", 0.5, 0, 0.5], ["Te", "2m", 0.2438, 0, 0.6996], ["Te", "2n", 0.2789, 0.5, 0.3059]], "relaxed_in": "r²SCAN+rVV10", "starting_structure": "a calculated one from the Alexandria database"}, "values": {"host_band_gap_eV": 1.72, "stable_charges": [1, -1], "further_charges_may_be_stable": true, "transition_levels": [{"charges": "+1/-1", "above_valence_band_eV": 0.77, "below_conduction_band_eV": 0.95}], "formation_energy_with_fermi_level_at_valence_band_top_eV": {"+1": 1.15, "-1": 2.69}, "formation_energy_with_fermi_level_in_mid_gap_eV": 1.83, "growth_for_these_energies": {"favours_the_defect": "most", "chemical_potentials_from_elements_at_0_K_eV": {"H": -0.71}, "in_equilibrium_with": ["H₂ gas at 1000 K and 1 bar"]}}, "ground_state": {"method": "r²SCAN+rVV10", "program": "our DFT code", "energy_above_hull_meV_per_atom": 8, "magnetic_order_without_4f_moments": "none"}, "notes_on_the_results": {"notes": ["Aligned by the mean electrostatic potential, HSE06's valence-band top lies 0.19 eV below r²SCAN+rVV10's, and its conduction-band bottom 0.24 eV above r²SCAN+rVV10's, whose gap is 1.28 eV with the supercell's settings. Spin–orbit coupling is left out, and may narrow that gap by up to a few tenths of an eV. The 4f electrons of Tb are held in the core, so any band edge, level or trapping that they would bring is left out. Unless it is said below, a deep level stays put while those edges move, so its depth changes by that edge's shift.", "The level (+1/−1) is where those two charges cross, but the charge 0 may be stable between them, since the search for a trapped hole found only one that has at most a quarter of its orbital on any one atom, and whose depth this method can't give. Such a carrier can still be a small polaron that one atom shares with its neighbours. By r²SCAN or r²SCAN+rVV10, with the self-interaction taken out, most that we examined had over two thirds of their orbital on seven atoms. The charge of +1 may not be stable at all, since the state at a charge of 0 may lie lower.", "At a charge of +1, it has 1 Te at 1.72 Å. At a charge of −1, it has 1 Sc at 2.12 Å and 2 Tb at 2.34 Å.", "These further numbers aren't settled. A state at a charge of 0 isn't counted, since a carrier might trap itself more deeply. If it is counted, then by r²SCAN+rVV10's own states, at +1, 0 and −1, the metastable (0/−1) lies 0.48 eV above the valence-band top. At a charge of 0 the search for a trapped hole found one that is bound by 0.46 eV, but only 22% of it lies on its leading atom. The distortion that traps the hole costs 0.77 eV, so that its light would peak at 0.48 eV."]}, "run_times": {"this_property": ["Our DFT code, r²SCAN single point, 2 runs (8 atoms): 7 s (36 k-points) and 17 s (140 k-points) on 4 vCPUs (Intel Xeon).", "Our DFT code, r²SCAN single point with band energies (8 atoms, 36 k-points, bands at 96 k-points): 14 s on 16 vCPUs (Intel Xeon).", "Our DFT code, r²SCAN single point with band energies, 2 runs (8 atoms): 12 s (36 k-points, bands at 21 k-points) and 13 s (72 k-points, bands at 4 k-points) on 4 vCPUs (Intel Xeon).", "Our DFT code, HSE06 single point with band energies (8 atoms, 48 k-points, bands at 1 k-point): 1.9 min on 16 vCPUs (Intel Xeon).", "Our DFT code, r²SCAN DFPT Γ-point phonons, permittivity and Born charges with their ground state (8 atoms, 80 k-points, 384-point k-mesh for the field's response in a reduced basis, 672-point k-mesh for the sum of the electric susceptibility): 9.0 min on 16 vCPUs (Intel Xeon).", "pydefect, finite-size charge corrections, 20 runs: 2 to 4 s each on 4 vCPUs (AMD EPYC), summing to 50 s.", "Its runs, timed or not, include those on the perfect crystal, and any on an element, but not those behind its hull of competing phases."]}}